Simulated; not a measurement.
{"formula": "NaLuP2Se6", "space_group": "P-31c", "property": "spin–orbit splittings at the band edges", "method": {"name": "r²SCAN with spin–orbit coupling", "program": "dft", "known_error": "In our tests on 11 semiconductors with no atom heavier than tellurium, r²SCAN's split-off energies were typically 5% under the measured ones (in Carrier and Wei, arXiv:cond-mat/0403409), while its gaps are usually too narrow, and its spin splittings have had only one test against measurement (Sakano et al., arXiv:1205.3005)."}, "notes": ["The bands, and so the gap, were made self-consistent with spin–orbit coupling, with no atom moved.", "The crystal has an inversion, which with time reversal keeps every level twofold, so no band's spins are split.", "Coordinates of k are in the reciprocal axes of the conventional cell.", "The remaining notes are on the crystal's structure and ground state.", "The gap in r²SCAN+rVV10 is typically 20 to 30% too narrow, by our tests."], "structure": {"cell": {"a": 6.663, "c": 13.446}, "sites": [["Na", "2c", "1/3", "2/3", 0.25], ["Lu", "2a", 0, 0, 0.25], ["P", "4f", "1/3", "2/3", 0.6667], ["Se", "12i", 0.0331, 0.3399, 0.6177]], "relaxed_in": "r²SCAN+rVV10", "starting_structure": "a guess, made by putting other elements into another crystal's structure, and relaxing or resizing it with learned potentials"}, "values": {"r²SCAN_gap_without_the_coupling_eV": 2.53, "r²SCAN_gap_with_the_coupling_eV": 2.51, "valence_top_at": "M", "conduction_bottom_at": "near k = (0.67, −0.33, 0.33)", "valence_spin_splitting_meV": 0, "valence_spin_splitting_coefficient_α_eV_Å": 0, "conduction_spin_splitting_meV": 0, "conduction_spin_splitting_coefficient_α_eV_Å": 0}, "ground_state": {"method": "r²SCAN+rVV10", "program": "dft", "energy_above_hull_meV_per_atom": 0, "magnetic_order": "none"}, "notes_on_the_results": {"notes": ["Without the coupling, neither edge is a threefold level that lies clear of the other bands, so no split-off energy is given."]}, "run_times": {"this_property": ["r²SCAN single point, 2 runs (20 atoms): 25 s (32 k-points) and 38 s (108 k-points) on 4 vCPUs (Intel Xeon).", "r²SCAN single point with band energies, 2 runs (20 atoms, 32 k-points): 19 s (bands at 32 k-points) and 25 s (bands at 39 k-points) on 16 vCPUs (Intel Xeon).", "r²SCAN single point with band energies (20 atoms, 32 k-points, bands at 12 k-points): 39 s on 4 vCPUs (Intel Xeon).", "r²SCAN+SOC single point with band energies (20 atoms, 32 k-points, with a search for the band edges over many further k-points): 28 s on 16 vCPUs (Intel Xeon).", "Together these used 26 vCPU-minutes."]}}